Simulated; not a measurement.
{"formula": "La9Ga4", "space_group": "I4/m", "property": "plasma frequency and Fermi velocity", "method": {"name": "r²SCAN", "program": "The DFT code and BoltzTraP2 26.3.1", "known_error": "In our tests on 28 metals, its plasma frequencies missed the measured ones by 13% in the median and were mostly too high, most of all in the magnets Fe and FeSn, at 1.7 and 2.6 times the measured."}, "notes": ["BoltzTraP2 interpolated the bands from 527 irreducible k-points. The sums over the Fermi surface are at 300 K, without spin–orbit coupling. The plasma frequency is Drude's, unscreened. All electrons are taken to have one mean free path λ, which isn't calculated. Correlations that make electrons heavier are left out."], "values": {"plasma_frequency_eV": 1.83, "rms_fermi_velocity_1e5_m_per_s": 2.13, "resistivity_times_mean_free_path_1e-16_ohm_m2": 33.4, "lowest_plasma_frequency_eV": 1.61, "highest_plasma_frequency_eV": 1.93, "resistivity_times_mean_free_path_along_best_axis_1e-16_ohm_m2": 30.6, "resistivity_times_mean_free_path_along_worst_axis_1e-16_ohm_m2": 40.8}, "structure": {"cell": {"a": 12.419, "c": 5.197}, "sites": [["La", "2a", 0, 0, 0], ["La", "8h", 0.1004, 0.3618, 0], ["La", "8h", 0.3103, 0.6115, 0], ["Ga", "8h", 0.1103, 0.7702, 0]], "relaxed_in": "r²SCAN", "starting_structure": "a calculated one, made by putting other elements into a structure from the Materials Project or the Crystallography Open Database and relaxing it with the learned potential PET-OMat"}, "ground_state": {"method": "r²SCAN", "program": "dft", "energy_above_hull_meV_per_atom": 4, "magnetic_order": "none"}, "notes_on_the_results": {"notes": ["The plasma frequency is 1.93 eV in the ab plane and 1.61 along c, with a root mean square of 1.83. On their own k-mesh, these sums have 0.88 states per eV and atom at the Fermi level.", "The resistivity times λ is 30.6 × 10⁻¹⁶ Ω m² in the ab plane and 40.8 along c, with a harmonic mean of 33.4."]}, "run_times": {"this_property": ["r²SCAN single point with band energies, 7 runs (13 atoms, 160 k-points): from 13 s (bands at 31 k-points) to 51 s (bands at 527 k-points) on 16 vCPUs (AMD EPYC), summing to 4.1 min.", "BoltzTraP2, band interpolation and Boltzmann transport, 4 runs (13 atoms): from 2 s (9 bands, 31 irreducible k-points) to 4 s (10 bands, 527 irreducible k-points) on 4 vCPUs (Intel Xeon), summing to 13 s.", "Together these used 66 vCPU-minutes."]}}